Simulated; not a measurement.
{"formula": "Sc3RuZn2", "space_group": "P4/mmm", "property": "plasma frequency and Fermi velocity", "method": {"name": "r²SCAN", "program": "The DFT code and BoltzTraP2 26.3.1", "known_error": "In our tests on 28 metals, its plasma frequencies missed the measured ones by 13% in the median and were mostly too high, most of all in the magnets Fe and FeSn, at 1.7 and 2.6 times the measured."}, "notes": ["BoltzTraP2 interpolated the bands from 1125 irreducible k-points. The sums over the Fermi surface are at 300 K, without spin–orbit coupling. The plasma frequency is Drude's, unscreened. All electrons are taken to have one mean free path λ, which isn't calculated. Correlations that make electrons heavier are left out."], "values": {"plasma_frequency_eV": 5.12, "rms_fermi_velocity_1e5_m_per_s": 5.44, "resistivity_times_mean_free_path_1e-16_ohm_m2": 10.6, "lowest_plasma_frequency_eV": 5.06, "highest_plasma_frequency_eV": 5.23, "resistivity_times_mean_free_path_along_best_axis_1e-16_ohm_m2": 10.5, "resistivity_times_mean_free_path_along_worst_axis_1e-16_ohm_m2": 10.7}, "structure": {"cell": {"a": 3.282, "c": 9.913}, "sites": [["Sc", "1a", 0, 0, 0], ["Sc", "2g", 0, 0, 0.3475], ["Ru", "1d", 0.5, 0.5, 0.5], ["Zn", "2h", 0.5, 0.5, 0.173]], "relaxed_in": "r²SCAN", "starting_structure": "a calculated one from the Alexandria database"}, "ground_state": {"method": "r²SCAN", "program": "dft", "energy_above_hull_meV_per_atom": 0, "magnetic_order": "none"}, "notes_on_the_results": {"notes": ["The plasma frequency is 5.06 eV in the ab plane and 5.23 along c, with a root mean square of 5.12. On their own k-mesh, these sums have 0.60 states per eV and atom at the Fermi level.", "The resistivity times λ is 10.7 × 10⁻¹⁶ Ω m² in the ab plane and 10.5 along c, with a harmonic mean of 10.6."]}, "run_times": {"this_property": ["r²SCAN single point with band energies, 5 runs (6 atoms, 392 k-points): from 8 s (bands at 84 k-points) to 24 s (bands at 320 k-points) on 4 vCPUs (AMD EPYC), summing to 88 s.", "r²SCAN single point with band energies, 2 runs (6 atoms, 392 k-points): 9 s (bands at 462 k-points) and 14 s (bands at 1,125 k-points) on 16 vCPUs (AMD EPYC).", "BoltzTraP2, band interpolation and Boltzmann transport, 4 runs (6 atoms, 4 bands): from 7 s (84 irreducible k-points) to 13 s (1,125 irreducible k-points) on 4 vCPUs (Intel Xeon), summing to 36 s.", "Together these used 14 vCPU-minutes."]}}